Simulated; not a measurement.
{"fragment": "Cp", "formula": "C5H5", "covered_by": "Si*, 20 in the cell, or 12.6 a nm²", "abbreviations": {"Cp": "cyclopentadienyl, C5H5"}, "face": "MnP-type RhSi(011)", "about": "Part of a network of reactions for the thermal atomic layer deposition of RhSi on itself. The slab was cut from the crystal at rev-vdW-DF2's lattice (a = 5.570, b = 3.107, c = 6.393 Å), and is 7.0 Å thick, with its lowest 50% of atoms held and Si outermost. In rev-vdW-DF2 it had the lowest surface energy of 38 endings of 9 low-index faces that aren't polar, each in its smallest cell, at chemical potentials midway between those of the film's equilibria with its two neighbouring solids. In rev-vdW-DF2's tests of this slab with Cl, CO and an adatom, a finer k-mesh than the energies' moved an energy of adsorption by up to 0.02 eV (1.2%), and more held layers by 0.05 eV (3.8%), where the percentages are of those energies' mean size. The film is taken to be this form of the crystal, though it may grow in another, or be amorphous.", "method": "Plane-wave PAW DFT in our DFT code. rev-vdW-DF2 made the structures and vibrations, from starts that learned potentials proposed, and r²SCAN+rVV10, optB88-vdW and RPBE are single points on those structures. optB88-vdW is close kin to rev-vdW-DF2, so their agreement shows little. RPBE has no dispersion, so it binds large fragments too weakly, to the slab and to each other. A star marks what is adsorbed. Energies are electronic, with no zero-point energy unless they say so. PET-MAD ran with D3 dispersion. The slab is Rh48Si48, with its lowest 48 atoms held, in a cell of 1.58 nm² by 25 Å, with a dipole correction. Its k-mesh is 2×2 shifted for structures and 2×2 shifted for energies, which are extrapolated from a Gaussian smearing of 0.2 eV. Each energy had a search for lower electronic states. rev-vdW-DF2's also tested for a magnet, and the other methods have spin only where it found one. In a bond or a structure the slab's atoms are marked (s) and the layer's (l), and z is from the slab's highest atom under the layer alone. Atoms count as bonded within 1.22 times the sum of their covalent radii plus 0.1 Å, and hollows of different stacking aren't told apart. Wavenumbers are with the slab held still, so by the reduced mass the stretch of a bond to one of its atoms is too low, by up to about half where that atom is much the lighter. The layer is held still too, so the stretch of a heavy atom's bond to one of its light atoms can be several times too low. The layer serves as the surface. Its atoms stay near their places in the lowest arrangement found in which all touch the slab, and none of the slab's moves by over about 1.8 Å. Each energy is taken against that layer alone. Whatever the equation names is added to the whole layer. Whether such a layer would form, or last at a process's temperature, isn't tested here.", "the_layer_alone_in_rev-vdW-DF2": {"copies_by_their_bonds": {"Si to 2 Rh and 1 Si": 8, "Si to 1 Rh and 1 Si": 7, "Si to 1 Si": 3, "Si to 2 Rh": 1, "Si to 1 Rh and 2 Si": 1}, "contacts_of_bonding_length_between_copies": {"Si–Si": 27}}, "known_errors": ["Against 9 binding energies of H, O and small molecules on Ru, Rh and Ir, derived from measurements, the mean absolute error was 0.33 eV (29% of the mean size) in rev-vdW-DF2, 0.49 (43%) in r²SCAN+rVV10, 0.33 (29%) in optB88-vdW and 0.29 (25%) in RPBE. In rev-vdW-DF2, all of them were too strong. RPBE's error is mostly that of NH₃ and two alkanes, which it binds too weakly or not at all. In rev-vdW-DF2, 7 differences between them of over 0.2 eV (0.61 on average) were 25% off, and 100% had the right sign. So rev-vdW-DF2 missed our pass mark (0.2 eV and 25%, with differences under 50% off and 85% right in sign). Trends between faces are barely tested. No measured case had a halogen, a precursor or a large ligand, or was on Mo or a compound.", "That check is of clean faces. Among spectators only two values were checked, water's binding among O on Ru and CO's barrier to burning among O on Rh (with 0.44 of a layer, against the measured 0.5), and the mean absolute error was 0.18 eV (20% of the mean size) in rev-vdW-DF2, 0.33 (37%) in r²SCAN+rVV10, 0.18 (21%) in optB88-vdW and 0.27 (30%) in RPBE. These are too few for a pass.", "A lower arrangement may exist. A fragment that is no step's reactant has seldom had such a start.", "Of 161 random states and tops on covered faces, a search twice as long from another seed found one lower by over 0.1 eV for 29 (18%), by 1.12 eV at most, and only a higher one for 25. It found one for 1 of the 2 that had none.", "In 14 random cases with no spin in the narrower cells, VASP's r²SCAN+rVV10 gave the saddles' heights over their two ends within 0.008 eV of this program's on average (1.0% of their mean size), and 0.04 eV at worst."], "search": "The learned potential PET-MAD relaxed 112 starts, and then 96 changes to the lowest. Another learned potential relaxed the lowest again, with more starts. DFT relaxed 2 of the proposed structures.", "reaction": "5 CH4(g) → (Cp)* + 7.5 H2(g)", "its_energy_eV": {"covered": {"rev-vdW-DF2": 5.08, "r²SCAN+rVV10": 5.5, "optB88-vdW": 5.06, "RPBE": 6.67, "range": "1.61 eV, 29% of their mean size (0.44 eV without RPBE)", "signs": "agree"}, "clean": {"rev-vdW-DF2": 5.0, "r²SCAN+rVV10": 5.64, "optB88-vdW": 4.95, "RPBE": 6.45}}, "rise_from_the_clean_face_eV": {"rev-vdW-DF2": 0.09, "r²SCAN+rVV10": -0.14, "optB88-vdW": 0.1, "RPBE": 0.22, "range": "0.36 eV, 262% of their mean size (0.24 eV without RPBE)", "signs": "differ"}, "in_rev-vdW-DF2": {"bonded": "C to 1 Si (×3)", "bonded_on_the_clean_face": "C to 1 Si", "bonds_to_the_slab_Å": {"C1–Si(l)": [1.94], "C7–Si(l)": [1.93], "C9–Si(l)": [1.92]}, "own_bonds_Å": {"C1–C3": 1.5, "C3–C5": 1.34, "C5–C7": 1.5, "C1–C9": 1.55, "C7–C9": 1.55}, "bader_charge_e": -1.74, "bader_charges_e": {"C1": -0.59, "C3": -0.05, "C5": -0.05, "C7": -0.61, "C9": -0.59}, "work_function_eV": {"the_layer_alone": 4.66, "with_it": 4.39}, "structure_Å": "C1 0.00 0.00 3.13; H2 0.46 0.82 3.71; C3 -0.14 -1.30 3.87; H4 0.66 -1.74 4.47; C5 -1.33 -1.89 3.62; H6 -1.64 -2.86 3.99; C7 -2.18 -1.04 2.71; H8 -3.20 -0.91 3.12; C9 -1.44 0.31 2.66; H10 -1.92 1.01 3.38; Si(l) 1.11 -0.32 1.58; Si(l) -2.58 -1.90 1.03; Si(l) -1.44 1.23 0.97"}, "doubts": ["Some of these results are doubtful; see the notes after them."], "notes_on_the_results": {"doubts": ["(Cp)* moves distant atoms of the slab or the layer by up to 0.58 Å, so its energy may include a change of the face itself."]}, "run_times": ["a search for a fragment's layers with the learned potential PET-MAD (132 atoms): 6,828 s on 16 vCPUs (AMD EPYC).", "anneals by molecular dynamics, and relaxations with a learned potential, and not DFT (116 atoms): 104 s on one shared H100.", "relaxations with a learned potential, and not DFT, 2 runs (116 to 126 atoms): 1 to 17 s each on one shared H100.", "rev-vdW-DF2 relaxation of a slab in our DFT code, 7 runs (116 to 126 atoms): 104 to 338 s each on 16 vCPUs (AMD EPYC, Intel Xeon).", "rev-vdW-DF2 single point on a slab in our DFT code, with a search for lower electronic states, 4 runs (116 to 126 atoms): 42 to 418 s each on 16 vCPUs (AMD EPYC, Intel Xeon).", "a search for a fragment's poses with the learned potential PET-MAD (126 atoms): 755 s on 16 vCPUs (Intel Xeon).", "r²SCAN+rVV10 single point on a slab in our DFT code, with a search for lower electronic states, 2 runs (116 to 126 atoms): 243 to 422 s each on 16 vCPUs (AMD EPYC, Intel Xeon).", "optB88-vdW single point on a slab in our DFT code, with a search for lower electronic states, 2 runs (116 to 126 atoms): 49 to 100 s each on 16 vCPUs (AMD EPYC, Intel Xeon).", "RPBE single point on a slab in our DFT code, with a search for lower electronic states, 2 runs (116 to 126 atoms): 36 to 56 s each on 16 vCPUs (AMD EPYC).", "rev-vdW-DF2 force constants of an adsorbate by finite differences in our DFT code, 2 runs (126 atoms): 582 to 966 s each on 16 vCPUs (AMD EPYC, Intel Xeon)."]}